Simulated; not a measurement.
{"formula": "Sc2ZrAu3", "space_group": "P2/m", "property": "Mössbauer parameters", "of": {"nucleus": "197Au"}, "method": {"name": "r²SCAN", "program": "dft", "known_error": "Those of linear gold(I) were 11 to 38% too small, and those of square-planar gold(III) up to 1.9 mm/s off, most of all where the measured one is near zero. These runs use the DFT code's usual PAW data, as the ground state did."}, "notes": ["The hyperfine field rests on the calculated magnetic order, leaves out its orbital and dipolar parts, which can be as large, and isn't given as a value. It has hardly been tested at this nucleus, and may be several times off.", "Spin–orbit coupling is left out, which can move the gradients at and beside Au. In our tests it moved some heavy elements' by next to nothing, and Bi's in Bi₂Se₃ by over half.", "The gradients are those of the magnetic state, whose order, uneven filling of the orbitals or slight distortion can give a site a gradient or an asymmetry that the structure's symmetry forbids.", "The line was fitted to shifts from −1.47 to +2.45 mm/s, so one outside that range may be further off.", "The remaining notes are on the crystal's structure and ground state.", "r²SCAN can give a metal moments that are too large, or that the real one lacks, and can choose the wrong order."], "caution": "The crystal's structure or ground state is in some doubt; see the notes after the results.", "structure": {"cell": {"a": 4.931, "b": 3.307, "c": 7.431, "beta": 105.12}, "sites": [["Sc", "2m", 0.2946, 0, 0.665], ["Zr", "1a", 0, 0, 0], ["Au", "1e", 0.5, 0.5, 0], ["Au", "2n", 0.2319, 0.5, 0.3362]], "relaxed_in": "r²SCAN", "starting_structure": "a calculated one from the Alexandria database"}, "values": {"sites": {"Au1": {"isomer_shift_mm_per_s": null, "quadrupole_splitting_mm_per_s": -1.16, "Vzz_1e21_V_per_m2": -10.3, "asymmetry": 0.62, "Vzz_axis": "at 83° to its shortest bond (to Sc)", "contact_hyperfine_field_T": null}, "Au2": {"isomer_shift_mm_per_s": null, "quadrupole_splitting_mm_per_s": -0.99, "Vzz_1e21_V_per_m2": -9.07, "asymmetry": 0.41, "Vzz_axis": "towards a neighbouring Au", "contact_hyperfine_field_T": null}}}, "ground_state": {"method": "r²SCAN", "program": "dft", "energy_above_hull_meV_per_atom": 45, "magnetic_order": "ferromagnetic", "kind_of_order_is_decided_in_this_method": false}, "notes_on_the_results": {"notes": ["The parameters are for atoms at rest. Velocities are for the γ ray of 77.3 keV. The splitting has the sign of eQVzz, for the ground level's tabulated quadrupole moment Q of +547 mb (Stone, IAEA, INDC(NDS)-0833, 2021). A site's number counts its element's sites in the structure's order.", "At Au1 the isomer shift comes out as +5.27 mm/s.", "At Au1 the calculation gives a contact hyperfine field of −25.1 T, counted as positive along the crystal's net spin moment.", "At Au2 the isomer shift comes out as +5.46 mm/s.", "At Au2 the calculation gives a contact hyperfine field of −13.1 T, counted as positive along the crystal's net spin moment.", "By Löwdin's projections in the DFT code, Au1's d orbitals hold 9.57 electrons, and dxy + dx²−y² − (dxz + dyz)/2 − dz² is +0.01, with z along the axis of Vzz; Au2's d orbitals hold 9.58 electrons, and dxy + dx²−y² − (dxz + dyz)/2 − dz² is +0.02, with z along the axis of Vzz. These counts move charge from anions to cations, so they compare only between sites with like neighbours, and to about 0.03 electron. A positive imbalance makes Vzz more positive, but uneven p orbitals, which aren't counted, often outweigh it.", "The isomer shift is against a source in Pt, from the density at the nucleus by a straight line that is fitted to the measured shifts of 12 sites. It misses those by nearly a fifth of their range, so the shift isn't given as a value.", "The remaining notes are on the crystal's structure and ground state.", "The crystal's relaxation began in space group Cmmm with 6 atoms in the primitive cell, and didn't keep that symmetry.", "The magnetic order is undecided, since an order that lay near or below parallel spins in rougher runs has no final run on this structure."]}, "run_times": {"this_property": ["r²SCAN single point with electric field gradients (24 atoms, 480 k-points, spin-polarised): 7.1 min on 16 vCPUs (Intel Xeon).", "r²SCAN single point with electric field gradients on a coarser k-mesh as a check (24 atoms, 200 k-points, spin-polarised): 3.6 min on 16 vCPUs (Intel Xeon).", "r²SCAN single point (24 atoms, 192 k-points, spin-polarised): 3.5 min on 16 vCPUs (AMD EPYC).", "Together these used 3.8 vCPU-hours."]}}